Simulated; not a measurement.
{"formula": "DyCr2Si2", "space_group": "I4/mmm", "property": "surface energy and work function", "of": {"face": "(0 0 1)", "termination": "half a plane of Dy, with Si at 1.19 Å beneath it as cut"}, "method": {"name": "r²SCAN on a slab", "program": "our DFT code", "known_error": "In our r²SCAN tests on four faces of Fe and Ni, work functions were 0.25 to 1.0 eV too low, and Fe's mean surface energy matched measurement; other magnets' are untested."}, "notes": ["The slab was started in the crystal's magnetic order, and no other was tried at the face.", "The surface stress is rough: in our test on one face of a metal, it went from 0.8 to 1.9 N/m with the mesh and the thickness.", "The moments are sizes, for each element's outermost atoms, however deep those lie. Each is within a sphere whose radius is about 0.4 of its atom's shortest bond, so a change in that bond at the face changes the value by that alone.", "The cut leaves half of one plane on each side, and a face that ends in a whole plane can have very different values.", "The cut breaks 25.4 Dy–Cr (3.33 Å), 25.4 Dy–Si (3.05 Å) and 6.3 Si–Si (2.38 Å) bonds per nm², for the two new faces together.", "The slab is bare and stoichiometric. A learned potential (PET-OMat) chose its cut and starting positions, from which r²SCAN relaxed it, with its middle held. A reconstruction may have been missed, and no other thickness was tried.", "The remaining notes are on the crystal's structure and ground state.", "Dy is calculated as trivalent, with its 4f electrons held in the core, so their moment and levels are left out. Its PAW file is pslibrary's, regenerated with an added f projector that was set by agreement with VASP.", "r²SCAN can give a metal moments that are too large, or that the real one lacks, and can choose the wrong order.", "r²SCAN's large moments on Cr made several metals' volumes over 5% too large in our tests."], "values": {"surface_energy_J_per_m2": 2.11, "work_function_eV": 3.05, "tensile_surface_stress_averaged_over_directions_N_per_m": 0.8, "outer_atoms_move_out_from_slab_middle_A": {"Dy": -0.26}, "moment_within_spheres_of_topmost_atoms_μB": {"Cr": 2.9}, "their_moment_within_spheres_in_the_crystal_μB": {"Cr": 2.87}}, "structure": {"cell": {"a": 3.971, "c": 10.689}, "sites": [["Dy", "2a", 0, 0, 0], ["Cr", "4d", 0, 0.5, 0.25], ["Si", "4e", 0, 0, 0.3888]], "relaxed_in": "r²SCAN", "starting_structure": "a calculated one from the Materials Project", "slab": {"atoms": 20, "thickness_A": 10.7, "surface_cell": {"a": 3.97, "b": 7.94, "gamma": 90.0}}}, "ground_state": {"method": "r²SCAN", "program": "our DFT code", "energy_above_hull_meV_per_atom": 0, "magnetic_order_without_4f_moments": "antiferromagnetic"}, "notes_on_the_results": {"notes": ["Another cut of this face gives 2.12 J/m², as the mean of its two sides."]}, "run_times": {"this_property": ["The learned potential PET-OMat, first guess at the structure, which DFT may not use (5 atoms): 8 s on 4 vCPUs (Intel Xeon).", "The learned potential PET-OMat, screening and relaxations of candidate slabs, 3 runs (at most 96 atoms): from 33 s (1 face) to 2.2 min (12 faces) on 16 vCPUs (Intel Xeon), summing to 3.4 min.", "Our DFT code, r²SCAN relaxation in a fixed cell, 5 runs (spin-polarised, cell with vacuum): from 32 s (10 atoms, 100 k-points, 5 steps) to 3.6 min (30 atoms, 30 k-points, 6 steps) on 16 vCPUs (Intel Xeon), summing to 9.6 min.", "Our DFT code, r²SCAN single point, 9 runs (spin-polarised): from 37 s (10 atoms, 196 k-points, cell with vacuum) to 3.5 min (15 atoms, 196 k-points, cell with vacuum) on 16 vCPUs, summing to 15 min.", "Our DFT code, r²SCAN single point (5 atoms, 2,450 k-points, spin-polarised): 3.4 min on 4 vCPUs (Intel Xeon).", "Together these used 7.8 vCPU-hours.", "These runs were for 5 cuts of its faces together."]}}